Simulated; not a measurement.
{"formula": "Li3GaAl2O6", "space_group": "C2/m", "property": "orbital make-up of the electronic states", "method": {"name": "r²SCAN, with Löwdin's projections of the states", "program": "our DFT code", "known_error": "In our tests on 61 crystals, our DFT code and VASP agreed within 0.05 eV on a centre and 1 point on a share nine times in ten, but another choice of orbitals often changes a share by 10 to 60% of itself, and typically moves a centre by 0.1 eV, or by 0.3 for an early metal's d and 0.7 for a metal's p."}, "notes": ["Our DFT code projects the states on free atoms' orbitals, made orthogonal by Löwdin's method, and our own script averages over energy, so counts and shares are approximate.", "A shell's centre is the mean energy of the middle 80% of its filled states, over all its element's atoms, and its marks are the means around their 10% and 90% points. Its count includes its share of the bonds, so a formally empty shell has one too.", "What a shell has below the lowest energy that is counted, as in the 2s bands of N, O and F, is left out, so its count can be short.", "Energies are from the valence-band top, and states are counted down to −12 eV, or −17 for Ga 4s. A shell may have gaps between its marks, so its centre is a mean and needn't be a level. Weight in a distant band can pull a mark far out, and the centre too.", "The shares of the highest filled and the lowest empty state are means over any states that are degenerate with them. Those within 0.3 eV can differ, since a flatter band nearby can outweigh that state.", "The remaining notes are on the crystal's structure and ground state.", "The gap in r²SCAN is typically 20 to 30% too narrow, by our tests."], "caution": "Some of these results are doubtful; see the notes after them.", "structure": {"cell": {"a": 4.911, "b": 8.507, "c": 5.025, "beta": 109.02}, "sites": [["Li", "2a", 0, 0, 0], ["Li", "4g", 0, 0.3322, 0], ["Ga", "2d", 0, 0.5, 0.5], ["Al", "4h", 0, 0.1667, 0.5], ["O", "4i", 0.2293, 0, 0.719], ["O", "8j", 0.2444, 0.3283, 0.7179]], "relaxed_in": "r²SCAN", "starting_structure": "a calculated one from the Alexandria database"}, "values": {"filled_shells": {"Ga 4s": {"electrons_per_atom": 0.5, "centre_eV": -5.54, "lower_mark_eV": -5.9, "upper_mark_eV": -3.6}, "Ga 4p": {"electrons_per_atom": 0.8, "centre_eV": -3.53, "lower_mark_eV": -4.9, "upper_mark_eV": -1.6}, "Al 3p": {"electrons_per_atom": 0.7, "centre_eV": -3.43, "lower_mark_eV": -4.9, "upper_mark_eV": -1.6}, "O 2p": {"electrons_per_atom": 5.2, "centre_eV": -2.2, "lower_mark_eV": -4.9, "upper_mark_eV": -0.5}}, "shares_within_0.3_eV_of_the_valence_band_top_percent": {"O 2p": 97, "the rest": 2}, "shares_within_0.3_eV_of_the_conduction_band_bottom_percent": {"Ga 4s": 19, "O 2p": 11, "the rest": 70}, "shares_of_the_highest_filled_state_percent": {"O 2p": 98, "the rest": 2}, "shares_of_the_lowest_empty_state_percent": {"Ga 4s": 18, "O 2p": 8, "the rest": 75}}, "ground_state": {"method": "r²SCAN", "program": "our DFT code", "energy_above_hull_meV_per_atom": 21, "magnetic_order": "none"}, "notes_on_the_results": {"notes": ["The rest of the states lies in shells that aren't named, such as most elements' outer s, or in no orbital, as between the atoms. At the conduction-band bottom it is so large that the named shells are a poor description. Most metals' empty p shells aren't projected on, so their neighbours' counts and shares take in part of that weight."]}, "run_times": {"this_property": ["Our DFT code, r²SCAN single point with density of states (12 atoms, 6×6×6 k-mesh, 2,352-point k-mesh for the density of states): 25 s on 16 vCPUs (Intel Xeon)."]}}